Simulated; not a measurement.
{"material": "amorphous Ge₃₀Sb₁₆Te₄₈Se₆", "nominal_atomic_percent": {"Ge": 30.0, "Sb": 16.0, "Se": 6.0, "Te": 48.0}, "how_its_cells_were_made": "A learned potential (a NEP) cooled 6 melts of about 100 atoms (starting temperature 1200 K) at 0.7 to 6.3 K/ps, under 0.3 GPa, and another, PET-MAD, annealed them. VASP, in r²SCAN+rVV10 without spin, then relaxed each glass's atoms and volume at 0 K. The melts were cooled under a load, which was chosen to bring six trial glasses near their measured densities. So fast a quench leaves more disorder than a real glass has, and the composition may really crystallise or unmix.", "cell": "Number 6 of 6. One cell's values scatter about the glass's.", "atoms_in_the_cell": {"Ge": 30, "Sb": 16, "Se": 6, "Te": 48}, "structure": {"method": "A learned potential's quench, last relaxed in r²SCAN+rVV10 by our DFT code.", "cubic_cell_side_angstrom": 14.653, "positions_angstrom": {"Ge": [[11.85, 10.75, 11.8], [8.4, 12.02, 9.83], [9.96, 14.04, 9.97], [13.08, 9.73, 2.8], [9.25, 9.7, 2.13], [4.79, 10.4, 11.72], [4.62, 5.26, 0.73], [3.64, 13.77, 1.3], [14.3, 4.27, 8.55], [0.55, 5.82, 3.5], [2.96, 3.46, 5.31], [2.49, 9.89, 6.27], [3.65, 3.78, 9.2], [9.95, 8.66, 9.16], [9.65, 11.49, 6.61], [6.72, 12.95, 3.91], [7.25, 0.64, 0.26], [9.7, 2.14, 2.76], [11.17, 1.19, 13.95], [11.91, 12.98, 2.82], [13.45, 8.62, 6.2], [9.51, 0.04, 6.06], [1.89, 7.85, 0.25], [10.58, 5.24, 10.48], [0.78, 11.91, 4.29], [3.56, 3.02, 1.63], [2.66, 14.11, 11.41], [13.6, 0.3, 10.96], [8.21, 4.31, 10.26], [9.48, 1.97, 10.0]], "Sb": [[2.24, 1.98, 12.19], [6.63, 3.43, 6.47], [14.63, 4.52, 14.24], [8.7, 8.15, 11.6], [7.34, 6.16, 2.51], [3.87, 13.37, 6.67], [2.46, 7.3, 8.95], [9.19, 4.44, 14.02], [13.45, 8.08, 10.54], [4.81, 14.29, 9.79], [11.41, 5.81, 2.89], [4.82, 9.78, 1.63], [12.53, 1.79, 7.27], [0.45, 11.42, 13.6], [5.96, 10.1, 8.02], [0.63, 1.0, 4.27]], "Se": [[13.11, 5.25, 4.76], [11.54, 10.46, 9.31], [11.95, 11.18, 1.13], [6.1, 8.77, 10.25], [9.13, 6.82, 0.73], [4.24, 2.38, 7.2]], "Te": [[4.0, 11.48, 4.58], [7.52, 3.13, 1.37], [1.54, 5.53, 6.98], [9.91, 14.44, 1.26], [6.89, 5.12, 12.35], [10.88, 8.47, 3.94], [6.96, 8.85, 3.55], [1.14, 9.0, 12.29], [3.1, 12.47, 13.46], [1.33, 2.19, 9.32], [3.44, 11.47, 8.74], [11.54, 13.51, 12.07], [3.49, 7.02, 2.44], [7.5, 13.22, 7.41], [3.79, 1.25, 3.66], [11.87, 13.81, 8.16], [8.64, 8.94, 6.88], [0.3, 5.68, 10.76], [0.4, 9.33, 8.42], [9.33, 10.63, 12.72], [6.47, 12.85, 11.6], [6.81, 5.51, 8.39], [11.49, 6.61, 8.41], [5.66, 8.8, 13.79], [5.11, 5.01, 4.67], [9.11, 4.98, 4.45], [11.18, 6.76, 12.53], [11.73, 3.28, 1.06], [0.98, 13.76, 6.46], [0.89, 8.46, 4.55], [11.83, 2.97, 10.79], [4.37, 8.03, 6.75], [4.36, 1.25, 14.4], [12.9, 11.25, 5.21], [0.91, 3.09, 1.81], [14.53, 1.03, 13.42], [0.1, 13.71, 2.27], [12.27, 1.17, 4.55], [7.54, 0.92, 4.31], [9.8, 2.56, 7.28], [14.06, 6.94, 1.13], [1.56, 10.38, 1.42], [2.73, 5.33, 13.47], [6.19, 12.56, 1.23], [8.69, 1.48, 12.78], [5.35, 2.26, 10.75], [9.24, 11.87, 3.9], [0.56, 12.87, 10.48]]}}, "density": {"method": "The volume that VASP's r²SCAN+rVV10 gave after the learned potential's quench.", "known_error": "It was about 4% under the measured density in 32 chalcogenide glasses and films.", "g_per_cm3": 5.66}, "thermal_conductivity": {"method": "Calculated by the harmonic theory of Allen and Feldman, in r²SCAN+rVV10 without spin, by our plane-wave PAW DFT code. That relaxed the cell's atoms again at its volume, to 0.003 eV/Å, and found its force constants by perturbation theory, at 300 eV and Γ. They were interpolated to 4×4×4 wavevectors. The long-ranged forces of the Born charges are left out in this cell, where the filled and empty levels at that k-point, which may be a defect's, lie within 0.5 eV, and the levels there are smeared by 0.05 eV. A mode's diffusivity sums its couplings to the others by the heat flux, and we gave that sum's delta function a Gaussian's standard deviation of 0.3 meV, which is four spacings of the lower half of the modes. The modes have Bose–Einstein statistics, and the structure is frozen at every temperature. Anharmonicity, the long free paths of sound waves, any electrons' heat and a film's interfaces are left out.", "known_error": "It usually reads low, and it failed its check on changes. For about 35 chalcogenide glasses and films at room temperature, it gave a median of about 0.75 of the measured value, and 0.6 to 1.15 for eight in ten. Most bulk selenides read about 0.7, as did Ge₂Sb₂Te₅, the best-measured film, while one laboratory's films and two Te-rich glasses mostly read high. It followed the changes among bulk Ge–Ga–Se glasses, but among like tellurides it did worse than assuming none. Other temperatures are unchecked, and many such glasses soften or crystallise below 600 K.", "at_300_k_w_per_m_k": 0.169, "along_x_y_and_z_at_300_k_w_per_m_k": [0.164, 0.184, 0.16], "by_temperature_w_per_m_k": {"100 K": 0.157, "150 K": 0.164, "200 K": 0.167, "250 K": 0.169, "300 K": 0.169, "400 K": 0.17, "500 K": 0.171, "600 K": 0.171}}, "notes_on_the_results": {"remarks": ["5 of the 6 melts showed Bragg peaks at first, and ended amorphous only when cooled again, faster."]}, "run_times": ["r²SCAN+rVV10 relaxation, perturbation theory and Allen–Feldman sums in our DFT code (100 atoms): 1,100 s on 16 vCPUs (AMD EPYC)."]}